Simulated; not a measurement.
{"formula": "Sr2Au2Al", "space_group": "Fdd2", "property": "electric field gradients and quadrupole couplings", "method": {"name": "r²SCAN", "program": "dft", "known_error": "These runs use's own PAW data, which differ from the ground state's."}, "notes": ["The gradients are for atoms at rest. Vzz is the tensor's principal value of largest size. A coupling is the size of eQVzz/h, for the isotope's tabulated quadrupole moment Q (Stone, IAEA, INDC(NDS)-0833, 2021).", "Spin–orbit coupling is left out, which can move the gradients at and beside Au. In our tests it moved some heavy elements' by next to nothing, and Bi's in Bi₂Se₃ by over half."], "caution": "Some of these results are doubtful; see the notes after them.", "values": {"sites": {"Sr": {"Vzz_1e21_V_per_m2": -4.66, "asymmetry": 0.85, "isotope": "87Sr", "quadrupole_coupling_size_MHz": 34.4, "highest_NQR_line_MHz": 5.38}, "Au": {"Vzz_1e21_V_per_m2": -25.7, "asymmetry": 0.35, "Vzz_axis": "towards a neighbouring Al", "isotope": "197Au", "quadrupole_coupling_size_MHz": 340, "highest_NQR_line_MHz": 174}, "Al": {"Vzz_1e21_V_per_m2": -1.47, "asymmetry": 0.95, "isotope": "27Al", "quadrupole_coupling_size_MHz": 5.2, "highest_NQR_line_MHz": 1.39}}}, "structure": {"cell": {"a": 11.148, "b": 15.75, "c": 6.097}, "sites": [["Sr", "16b", 0.0834, 0.2024, 0], ["Au", "16b", 0.0909, 0.1295, 0.4935], ["Al", "8a", 0, 0, 0.2793]], "relaxed_in": "r²SCAN", "starting_structure": "a calculated one, made by putting other elements into a structure from the Materials Project or the Crystallography Open Database and relaxing it with the learned potential PET-OMat"}, "ground_state": {"method": "r²SCAN", "program": "dft", "energy_above_hull_meV_per_atom": 37, "magnetic_order": "none"}, "notes_on_the_results": {"notes": ["By Löwdin's projections in the DFT code, Au's d orbitals hold 9.65 electrons, and dxy + dx²−y² − (dxz + dyz)/2 − dz² is +0.05, with z along the axis of Vzz. These counts move charge from anions to cations, so they compare only between sites with like neighbours, and to about 0.03 electron. A positive imbalance makes Vzz more positive, but uneven p orbitals, which aren't counted, often outweigh it.", "The gradient at Au is less sure than the known error says. Those of linear gold(I) were 11 to 38% too small, and those of square-planar gold(III) up to 1.9 mm/s off, most of all where the measured one is near zero.", "At Sr and Al, a coarser mesh of k-points may change the gradient by up to a quarter, or by 0.04 × 10²¹ V/m² where it is small.", "Where the asymmetry is near 1, Vzz's sign and axis say little."]}, "run_times": {"this_property": ["r²SCAN single point with electric field gradients (10 atoms, 1,620 k-points): 2.6 min on 4 vCPUs (Intel Xeon).", "r²SCAN single point with electric field gradients on a coarser k-mesh as a check (10 atoms, 768 k-points): 94 s on 4 vCPUs (Intel Xeon).", "r²SCAN single point (10 atoms, 375 k-points): 65 s on 4 vCPUs (AMD EPYC).", "Together these used 21 vCPU-minutes."]}}